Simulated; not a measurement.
{"formula": "Ni2ZrSb", "space_group": "P6_3/mmc", "property": "plasma frequency and Fermi velocity", "method": {"name": "r²SCAN", "program": "The DFT code and BoltzTraP2 26.3.1", "known_error": "In our tests on 28 metals, its plasma frequencies missed the measured ones by 13% in the median and were mostly too high, most of all in the magnets Fe and FeSn, at 1.7 and 2.6 times the measured."}, "notes": ["BoltzTraP2 interpolated the bands from 150 irreducible k-points. The sums over the Fermi surface are at 300 K, without spin–orbit coupling. The plasma frequency is Drude's, unscreened. All electrons are taken to have one mean free path λ, which isn't calculated. Correlations that make electrons heavier are left out."], "values": {"plasma_frequency_eV": 3.16, "rms_fermi_velocity_1e5_m_per_s": 2.86, "resistivity_times_mean_free_path_1e-16_ohm_m2": 15.9, "lowest_plasma_frequency_eV": 1.88, "highest_plasma_frequency_eV": 3.63, "resistivity_times_mean_free_path_along_best_axis_1e-16_ohm_m2": 12.4, "resistivity_times_mean_free_path_along_worst_axis_1e-16_ohm_m2": 37.4}, "structure": {"cell": {"a": 4.195, "c": 8.294}, "sites": [["Ni", "4f", "1/3", "2/3", 0.596], ["Zr", "2c", "1/3", "2/3", 0.25], ["Sb", "2a", 0, 0, 0]], "relaxed_in": "r²SCAN", "starting_structure": "a calculated one from the Open Quantum Materials Database"}, "ground_state": {"method": "r²SCAN", "program": "dft", "energy_above_hull_meV_per_atom": 30, "magnetic_order": "none"}, "notes_on_the_results": {"notes": ["The plasma frequency is 3.63 eV in the ab plane and 1.88 along c, with a root mean square of 3.16.", "The resistivity times λ is 12.4 × 10⁻¹⁶ Ω m² in the ab plane and 37.4 along c, with a harmonic mean of 15.9."]}, "run_times": {"this_property": ["r²SCAN single point with band energies, 2 runs (8 atoms, 500 k-points): 17 s (bands at 64 k-points) and 25 s (bands at 150 k-points) on 4 vCPUs (AMD EPYC).", "r²SCAN single point with band energies (8 atoms, 500 k-points, bands at 320 k-points): 9 s on 16 vCPUs (AMD EPYC).", "BoltzTraP2, band interpolation and Boltzmann transport, 2 runs (8 atoms, 6 bands): 5 s (150 irreducible k-points) and 6 s (64 irreducible k-points) on 4 vCPUs (Intel Xeon).", "Together these used 5.9 vCPU-minutes."]}}